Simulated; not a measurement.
{"formula": "Pt3In", "space_group": "Pm-3m", "property": "surface energy and work function", "of": {"face": "(1 1 0)", "termination": "half a plane of Pt, with PtIn at 1.42 Å beneath it as cut"}, "method": {"name": "r²SCAN on a slab", "program": "dft", "known_error": "In our r²SCAN tests, work functions were 0.2 eV too low on average and up to 0.7 (37 faces of 16 crystals), and five elements' mean surface energies within 21% of measurement; compounds' are untested."}, "notes": ["The surface stress is rough: in our test on one face of a metal, it went from 0.8 to 1.9 N/m with the mesh and the thickness.", "The cut leaves half of one plane on each side, and a face that ends in a whole plane can have very different values.", "The cut breaks 26.3 Pt–In (2.84 Å) and 26.3 Pt–Pt (2.84 Å) bonds per nm², for the two new faces together.", "The slab is bare and stoichiometric. A learned potential (PET-OMat) chose its cut and starting positions, from which r²SCAN relaxed it. A reconstruction may have been missed, and no other thickness was tried.", "The values leave out spin–orbit coupling."], "caution": "The crystal's structure or ground state is in some doubt; see the notes after the results.", "values": {"surface_energy_J_per_m2": 1.58, "work_function_eV": 4.71, "tensile_surface_stress_averaged_over_directions_N_per_m": 1.9, "outer_atoms_move_out_from_slab_middle_A": {"Pt": -0.33}}, "structure": {"cell": {"a": 4.014}, "sites": [["Pt", "3c", 0, 0.5, 0.5], ["In", "1a", 0, 0, 0]], "relaxed_in": "r²SCAN", "starting_structure": "a measured one from the Crystallography Open Database", "slab": {"atoms": 48, "thickness_A": 17.0, "surface_cell": {"a": 5.68, "b": 8.03, "gamma": 90.0}}}, "ground_state": {"method": "r²SCAN", "program": "dft", "energy_above_hull_meV_per_atom": 0, "magnetic_order": "none"}, "notes_on_the_results": {"notes": ["Another cut of this face gives 1.72 J/m², as the mean of its two sides.", "Another cut of this face gives 1.7 J/m².", "The remaining notes are on the crystal's structure and ground state.", "Learned potentials relaxed some other structures of this formula and put them higher, and DFT didn't calculate them, so one may still be lower."]}, "run_times": {"this_property": ["The learned potential PET-OMat, first guess at the structure, which DFT may not use (4 atoms): 6 s on 4 vCPUs (AMD EPYC).", "The learned potential PET-OMat, screening and relaxations of candidate slabs, 3 runs (at most 112 atoms): from 21 s (1 face) to 82 s (8 faces) on 16 vCPUs, summing to 2.2 min.", "r²SCAN relaxation in a fixed cell, 5 runs (cell with vacuum, 4 steps): from 34 s (16 atoms, 81 k-points) to 7.3 min (48 atoms, 35 k-points) on 16 vCPUs (AMD EPYC), summing to 18 min.", "r²SCAN single point, 4 runs (cell with vacuum): from 24 s (28 atoms, 100 k-points) to 2.3 min (48 atoms, 70 k-points) on 16 vCPUs (AMD EPYC), summing to 6.5 min.", "r²SCAN single point, 5 runs: from 8 s (4 atoms, 3,332 k-points) to 1.9 min (8 atoms, 1,610 k-points) on 4 vCPUs (AMD EPYC), summing to 3.9 min.", "Together these used 7.4 vCPU-hours.", "These runs were for 5 cuts of its faces together."]}}